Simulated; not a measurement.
{"formula": "KNaTl2Br8", "space_group": "I-4", "property": "orbital make-up of the electronic states", "method": {"name": "r²SCAN+rVV10, with Löwdin's projections of the states", "program": "our DFT code", "known_error": "In our tests on 61 crystals, our DFT code and VASP agreed within 0.05 eV on a centre and 1 point on a share nine times in ten, but another choice of orbitals often changes a share by 10 to 60% of itself, and typically moves a centre by 0.1 eV, or by 0.3 for an early metal's d and 0.7 for a metal's p."}, "notes": ["Our DFT code projects the states on free atoms' orbitals, made orthogonal by Löwdin's method, and our own script averages over energy, so counts and shares are approximate.", "A shell's centre is the mean energy of the middle 80% of its filled states, over all its element's atoms, and its marks are the means around their 10% and 90% points. Its count includes its share of the bonds, so a formally empty shell has one too.", "Energies are from the valence-band top, and states are counted down to −17 eV. A shell may have gaps between its marks, so its centre is a mean and needn't be a level. Weight in a distant band can pull a mark far out, and the centre too.", "The shares of the highest filled and the lowest empty state are means over any states that are degenerate with them. Those within 0.3 eV can differ, since a flatter band nearby can outweigh that state.", "The rest of the states lies in shells that aren't named, such as most elements' outer s, or in no orbital, as between the atoms. Most metals' empty p shells aren't projected on, so their neighbours' counts and shares take in part of that weight.", "These states are calculated without spin–orbit coupling, which would split Br 4p and Tl 6p.", "The remaining notes are on the crystal's structure and ground state.", "The gap of a halide in r²SCAN+rVV10 is typically 25 to 35% too narrow, by our tests."], "structure": {"cell": {"a": 7.05, "c": 15.859}, "sites": [["K", "2a", 0, 0, 0], ["Na", "2c", 0, 0.5, 0.25], ["Tl", "2b", 0, 0, 0.5], ["Tl", "2d", 0, 0.5, 0.75], ["Br", "8g", 0.1728, 0.2555, 0.4095], ["Br", "8g", 0.1825, 0.7634, 0.833]], "relaxed_in": "r²SCAN+rVV10", "starting_structure": "a calculated one from the Alexandria database"}, "values": {"filled_shells": {"K 3p": {"electrons_per_atom": 6.0, "centre_eV": -11.7, "lower_mark_eV": -11.7, "upper_mark_eV": -11.7}, "Tl 6s": {"electrons_per_atom": 1.1, "centre_eV": -5.7, "lower_mark_eV": -11.4, "upper_mark_eV": -5.1}, "Tl 6p": {"electrons_per_atom": 1.4, "centre_eV": null, "lower_mark_eV": null, "upper_mark_eV": -1.6}, "Br 4p": {"electrons_per_atom": 5.4, "centre_eV": -1.18, "lower_mark_eV": -2.9, "upper_mark_eV": -0.3}}, "shares_within_0.3_eV_of_the_valence_band_top_percent": {"Br 4p": 99, "the rest": 1}, "shares_within_0.3_eV_of_the_conduction_band_bottom_percent": {"Br 4p": 51, "Tl 6s": 38, "the rest": 11}, "shares_of_the_highest_filled_state_percent": {"Br 4p": 99, "the rest": 1}, "shares_of_the_lowest_empty_state_percent": {"Br 4p": 46, "Tl 6s": 34, "the rest": 20}}, "ground_state": {"method": "r²SCAN+rVV10", "program": "our DFT code", "energy_above_hull_meV_per_atom": 16, "magnetic_order": "none"}, "notes_on_the_results": {"notes": ["Part of Tl 6p lies far down, among the s bands, which pull its lower mark down to −13.9 eV, and can pull its centre too, which comes out at −5.43 eV, so neither is given as a value.", "The highest energy at which K 3p holds most of the states is −11.67 eV, and the next band begins 1.10 eV above that."]}, "run_times": {"this_property": ["Our DFT code, r²SCAN+rVV10 single point with density of states (12 atoms, 4×4×4 k-mesh, 9×9×9 k-mesh for the density of states): 52 s on 16 vCPUs (Intel Xeon)."]}}